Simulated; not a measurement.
{"formula": "KPuTiO6", "space_group": "P-31c", "property": "refractive index and optical absorption", "method": {"name": "r²SCAN by independent particles, moved to HSE06's gap, without excitons, local fields, phonons or spin–orbit coupling", "program": "dft", "known_error": "We have no test on magnets, and in our tests on 54 other crystals with direct gaps over 1.2 eV, it missed the refractive index measured below the gap by 3% on average."}, "notes": ["In a magnet one shift for all transitions is crude, and those within an ion's own shell, which colour many such crystals, are missing. With Pu, spin–orbit coupling could lower the edge by anything from almost nothing to about 1.2 eV, and no value from this spectrum is corrected for that. If p, d or f levels of Pu form a band edge, spin–orbit coupling mixes them, which can brighten a weak or forbidden transition, though not one that parity forbids. r²SCAN misplaces the f levels of Pu, so the transitions from or to them are unreliable.", "Spin–orbit coupling, which is left out, splits a partly filled f shell, and may change the gap and this spectrum markedly.", "The onsets share the error of HSE06's gap. We have no test on such magnets, and in our tests on four magnetic dioxides of actinides HSE06 missed the measured gap by 0.3 eV on average.", "The remaining notes are on the crystal's structure and ground state.", "A partly filled 5f shell has several states in r²SCAN, and a calculation can end in one that is up to 0.1 eV per atom above the lowest, with another gap and another ranking of the magnetic orders.", "r²SCAN puts the filled 5f levels of plutonium too high and the empty ones too low, so the real gap may be much wider than r²SCAN's, as it was by 1.5 to 2 eV in our tests of three dioxides.", "With spin–orbit coupling a gap in r²SCAN is usually too narrow, so it needn't be nearer the real one than the gap without.", "r²SCAN can choose the wrong magnetic order, or give one to a crystal that really has none."], "caution": "Some of these results are doubtful; see the notes after them.", "values": {"refractive_index_at_long_wavelengths": 2.13, "electronic_permittivity": 4.52, "refractive_index_at_589_nm": 2.24, "refractive_index_at_589_nm_by_polarisation": {"across c": 2.37, "along c": 1.97}, "birefringence_at_long_wavelengths": 0.32, "birefringence_at_589_nm": 0.394, "abbe_number": 11, "onset_of_direct_absorption_at_1_per_μm_eV": 3.23, "onset_above_band_gap_eV": 0.12, "onset_of_direct_absorption_at_10_per_μm_eV": 3.43, "direct_absorption_at_589_nm_per_μm": 0, "efficiency_of_an_ideal_solar_cell_0.5_μm_thick_by_direct_absorption_percent": 2.7}, "structure": {"cell": {"a": 5.34, "c": 11.673}, "sites": [["K", "2b", 0, 0, 0], ["Pu", "2c", "1/3", "2/3", 0.25], ["Ti", "2d", "2/3", "1/3", 0.25], ["O", "12i", 0.0039, 0.3811, 0.6589]], "relaxed_in": "r²SCAN", "starting_structure": "a calculated one from the Alexandria database"}, "ground_state": {"method": "r²SCAN", "program": "dft", "energy_above_hull_meV_per_atom": 105, "magnetic_order": "antiferromagnetic", "kind_of_order_is_decided_in_this_method": false}, "notes_on_the_results": {"notes": ["Every transition is moved up by 1.22 eV, which makes the least direct gap 3.13 eV, as in HSE06. The band gap in HSE06 is 3.10 eV, and without phonons nothing is absorbed between the two.", "The transition across r²SCAN's least direct gap is forbidden or nearly so: its Kane energy 2|p|²/m is under 0.01 eV. The first transition at that point whose mean Kane energy is 1 eV or more lies 2.42 eV higher.", "The polarisations' onsets lie close together: their spread, from where one reaches 1 per μm to where all do, is 0.04 eV.", "Up to 10 eV, the mean ε₂, smoothed by 0.1 eV, has 6 peaks, of which the lowest in energy and the most prominent are 4.4 at 4.6 eV, 5.3 at 5.9 eV, 4.6 at 6.5 eV and 4.4 at 8.5 eV.", "Sunlight (AM1.5G) offers 1.3 mA/cm² above the band gap of 3.10 eV, of which a film 500 nm thick on a mirror, with no reflection at its front, absorbs 1.0. With only the radiative loss of a perfect absorber with that gap, a film's efficiency would be 2.7%.", "The order of its spins splits polarisations that the given structure makes alike, so the spread of the onsets is unsure, and the birefringence may owe something to that order.", "The remaining notes are on the crystal's structure and ground state.", "The ground state's moments on plutonium are the spins alone, without the orbital moments that spin–orbit coupling brings. The real moments on plutonium, and their order, may be quite different, or they may vanish.", "The magnetic order is undecided, since the lowest states are too close to rank with confidence.", "The gap depends on the order: in r²SCAN and on the same k-points, another state, with a net moment of 1.0 μB per formula unit, has a gap that is 0.10 eV narrower.", "The ground state's band edges weren't searched for again with spin–orbit coupling, so its gap with that may be too wide."]}, "run_times": {"this_property": ["HSE06 single point with band energies, 2 runs (36 atoms, 16 k-points, bands at 4 k-points, spin-polarised): 10 to 11 min each on 32 vCPUs (Intel Xeon).", "PBEsol+U single point, 2 runs (36 atoms, 4 k-points, spin-polarised): 24 to 50 s each on 4 vCPUs (Intel Xeon).", "PBEsol+U search for the lowest filling of the orbitals (36 atoms, 4 k-points, spin-polarised, light settings): 1.9 min on 4 vCPUs (Intel Xeon).", "r²SCAN single point with independent-particle optics, 2 runs (36 atoms, 96 k-points, spin-polarised): 2.1 min (1 k-point for the optics, 121 empty bands) and 1.8 h (186 empty bands, k·p interpolation between the k-points) on 16 vCPUs (Intel Xeon).", "Together these used 41 vCPU-hours."]}}